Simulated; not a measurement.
{"formula": "La3Rh8Au", "space_group": "R-3m", "property": "band gap", "method": {"name": "HSE06, without phonons or spin–orbit coupling", "program": "dft", "known_error": "In our tests HSE06 closed several narrow gaps, of up to 0.3 eV, and an optical one of 0.75 eV. A zero can also be false where the real crystal has a lower symmetry."}, "values": {"band_gap_eV": 0.0, "band_gap_with_spin_orbit_eV": null}, "structure": {"cell": {"a": 5.364, "c": 26.661}, "sites": [["La", "3a", 0, 0, 0], ["La", "6c", 0, 0, 0.1349], ["Rh", "6c", 0, 0, 0.3324], ["Rh", "18h", 0.1659, 0.8341, 0.2535], ["Au", "3b", 0, 0, 0.5]], "relaxed_in": "r²SCAN", "starting_structure": "a guess, made by putting other elements into another crystal's structure, and relaxing or resizing it with learned potentials"}, "ground_state": {"method": "r²SCAN", "program": "dft", "energy_above_hull_meV_per_atom": 0, "band_gap_eV": 0.0, "band_gap_with_spin_orbit_eV": 0.0, "magnetic_order": "none"}, "notes_on_the_results": {"notes": ["HSE06 with spin–orbit coupling wasn't run, since so plain a metal would have no gap with it either."]}, "run_times": {"this_property": ["HSE06 single point with band energies (12 atoms, 64 k-points, bands at 7 k-points): 31 s on 16 vCPUs (AMD EPYC)."]}}